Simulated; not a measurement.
{"formula": "Bi3WO7", "space_group": "C2", "property": "electric field gradients and quadrupole couplings", "method": {"name": "r²SCAN+U (U = 3 eV on W)", "program": "dft", "known_error": "In our tests on 74 crystals, none a known magnet or with a U, 83 quadrupole couplings lay typically 10% from the measured ones, but small ones can be far off, and in four salts with nearly degenerate d orbitals Fe's Mössbauer splittings were mostly 1.6 to 3 times too large."}, "notes": ["The gradients are for atoms at rest. Vzz is the tensor's principal value of largest size. A coupling is the size of eQVzz/h, for the isotope's tabulated quadrupole moment Q (Stone, IAEA, INDC(NDS)-0833, 2021, and for Bi arXiv:2503.19488). A site's number counts its element's sites in the structure's order. The gradients are calculated with harder PAW data than usual, which can change the gradients at elements other than Bi by about a tenth.", "Spin–orbit coupling is left out, which can move the gradients at and beside Bi and W. In our tests it moved some heavy elements' by next to nothing, and Bi's in Bi₂Se₃ by over half.", "The gradients are those of the magnetic state, whose order, uneven filling of the orbitals or slight distortion can give a site a gradient or an asymmetry that the structure's symmetry forbids. Where it makes a site's atoms differ, the largest is given. An NQR line leaves out the hyperfine field of that order, which would split it.", "The remaining notes are on the crystal's structure and ground state.", "The gap in r²SCAN+U may be too narrow, but a U on Mo or W can also open a gap in a crystal that is really a metal.", "The magnetic orders were compared without spin–orbit coupling, which is strong on W, and can change which is lowest.", "r²SCAN+U can choose the wrong magnetic order, or give one to a crystal that really has none.", "A U can give moments to a compound with one d electron that really has none, as it does the metal SrVO₃, and VO₂, whose ions really pair.", "With a U, an order of the d orbitals can distort a crystal far more than it really does."], "caution": "Some of these results are doubtful; see the notes after them.", "values": {"sites": {"Bi1": {"Vzz_1e21_V_per_m2": -9.74, "asymmetry": 0.82, "Vzz_axis": "at 25° to its shortest bond (to O)", "isotope": "209Bi", "quadrupole_coupling_size_MHz": 99.4, "highest_NQR_line_MHz": 15.6}, "Bi2": {"Vzz_1e21_V_per_m2": -34.9, "asymmetry": 0.17, "Vzz_axis": "at 14° to its shortest bond (to O)", "isotope": "209Bi", "quadrupole_coupling_size_MHz": 356, "highest_NQR_line_MHz": 59.1}, "Bi3": {"Vzz_1e21_V_per_m2": 23.6, "asymmetry": 0.72, "Vzz_axis": "at 57° to its shortest bond (to O)", "isotope": "209Bi", "quadrupole_coupling_size_MHz": 241, "highest_NQR_line_MHz": 38.5}, "W": {"Vzz_1e21_V_per_m2": -11.9, "asymmetry": 0.37}, "O1": {"Vzz_1e21_V_per_m2": 2.36, "asymmetry": 0.83, "isotope": "17O", "quadrupole_coupling_size_MHz": 1.46, "highest_NQR_line_MHz": 0.398}, "O2": {"Vzz_1e21_V_per_m2": 3.05, "asymmetry": 0.27, "isotope": "17O", "quadrupole_coupling_size_MHz": 1.89, "highest_NQR_line_MHz": 0.559}, "O3": {"Vzz_1e21_V_per_m2": 3.81, "asymmetry": 0.07, "isotope": "17O", "quadrupole_coupling_size_MHz": 2.36, "highest_NQR_line_MHz": 0.707}, "O4": {"Vzz_1e21_V_per_m2": 4.01, "asymmetry": 0.64, "isotope": "17O", "quadrupole_coupling_size_MHz": 2.48, "highest_NQR_line_MHz": 0.697}, "O5": {"Vzz_1e21_V_per_m2": 3.95, "asymmetry": 0.64, "isotope": "17O", "quadrupole_coupling_size_MHz": 2.44, "highest_NQR_line_MHz": 0.686}, "O6": {"Vzz_1e21_V_per_m2": -1.2, "asymmetry": 0.94, "isotope": "17O", "quadrupole_coupling_size_MHz": 0.744, "highest_NQR_line_MHz": 0.199}, "O7": {"Vzz_1e21_V_per_m2": 0.93, "asymmetry": 0.47, "isotope": "17O", "quadrupole_coupling_size_MHz": 0.573, "highest_NQR_line_MHz": 0.165}, "O8": {"Vzz_1e21_V_per_m2": -4.91, "asymmetry": 0.77, "isotope": "17O", "quadrupole_coupling_size_MHz": 3.04, "highest_NQR_line_MHz": 0.836}, "O9": {"Vzz_1e21_V_per_m2": -4.08, "asymmetry": 0.09, "isotope": "17O", "quadrupole_coupling_size_MHz": 2.52, "highest_NQR_line_MHz": 0.756}, "O10": {"Vzz_1e21_V_per_m2": -3.6, "asymmetry": 0.75, "isotope": "17O", "quadrupole_coupling_size_MHz": 2.23, "highest_NQR_line_MHz": 0.614}}}, "structure": {"cell": {"a": 7.766, "b": 11.04, "c": 7.621, "beta": 90.98}, "sites": [["Bi", "4c", 0.0475, 0, 0.2489], ["Bi", "4c", 0.2337, 0.2602, 0.0203], ["Bi", "4c", 0.2386, 0.7419, 0.4929], ["W", "4c", 0.0054, 0.4914, 0.2504], ["O", "2a", 0, 0.1513, 0], ["O", "2a", 0, 0.4215, 0], ["O", "2a", 0, 0.8905, 0], ["O", "2b", 0, 0.1583, 0.5], ["O", "2b", 0, 0.5293, 0.5], ["O", "2b", 0, 0.8771, 0.5], ["O", "4c", 0.1586, 0.6081, 0.1957], ["O", "4c", 0.1645, 0.3532, 0.2883], ["O", "4c", 0.202, 0.6103, 0.778], ["O", "4c", 0.2056, 0.379, 0.7199]], "relaxed_in": "r²SCAN+U (U = 3 eV on W)", "starting_structure": "a calculated one from the Alexandria database"}, "ground_state": {"method": "r²SCAN+U", "program": "dft", "energy_above_hull_meV_per_atom": 80, "magnetic_order": "antiferromagnetic"}, "notes_on_the_results": {"notes": ["By Löwdin's projections, Bi1's p orbital along the axis of Vzz holds 0.56 electrons, and the two across it 0.52 each on average; Bi2's p orbital along the axis of Vzz holds 0.58 electrons, and the two across it 0.51 each on average; Bi3's p orbital along the axis of Vzz holds 0.51 electrons, and the two across it 0.57 each on average. These counts move charge from anions to cations, so they compare only between sites with like neighbours, and to about 0.03 electron. In our tests an imbalance of under 0.2 electron followed the gradient poorly.", "Where the asymmetry is near 1, Vzz's sign and axis say little.", "The remaining notes are on the crystal's structure and ground state.", "The crystal's relaxation began in space group C222_1 with 22 atoms in the primitive cell, and didn't keep that symmetry.", "Started from a learned potential's guess instead, DFT relaxes the crystal into another form, with space group P1 and 14.89 Å³ per atom, which is 4 meV per atom lower.", "The electrons with a U may settle in several states, and this is the lowest that a search found in this cell.", "The ground state's band edges weren't searched for again with spin–orbit coupling, so its gap with that may be too wide."]}, "run_times": {"this_property": ["r²SCAN+U single point with electric field gradients (44 atoms, 64 k-points, spin-polarised, 800 eV cutoff): 7.4 min on 16 vCPUs (AMD EPYC).", "r²SCAN+U single point (44 atoms, 64 k-points, spin-polarised): 1.8 min on 16 vCPUs (AMD EPYC).", "Together these used 2.4 vCPU-hours."]}}